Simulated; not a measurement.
{"formula": "Zr2Pd2Al", "space_group": "C2/c", "property": "Bader charges", "method": {"name": "r²SCAN, with Bader's analysis of the density", "program": "our DFT code", "known_error": "In our tests on over 100 crystals, our DFT code's and VASP's mean charges of an element differed by 0.01 e in the median, and by about 0.3 e at most, in perchlorates, where our DFT code's match a calculation with all the electrons."}, "notes": ["A Bader charge is not an oxidation state: in a salt it's usually smaller, and in an alloy it also counts how the atoms share the space.", "Our own script averages the atoms' charges, and gives any maximum of the density on a bond between two like atoms of a non-metal or metalloid to those atoms.", "Electrons between the atoms, as in an electride, count as an atom's unless the density has a maximum there."], "values": {"mean_charges_e": {"Zr": 1.47, "Pd": -1.66, "Al": 0.38}, "mean_basin_volumes_Å3": {"Zr": 15.4, "Pd": 22.7, "Al": 14.2}}, "structure": {"cell": {"a": 9.335, "b": 5.774, "c": 7.047, "beta": 107.85}, "sites": [["Zr", "8f", 0.1624, 0.1138, 0.1519], ["Pd", "8f", 0.1177, 0.3721, 0.4724], ["Al", "4e", 0, 0.7171, 0.25]], "relaxed_in": "r²SCAN", "starting_structure": "a calculated one from the Alexandria database"}, "ground_state": {"method": "r²SCAN", "program": "our DFT code", "energy_above_hull_meV_per_atom": 51, "magnetic_order": "none"}, "run_times": {"this_property": ["Our DFT code, r²SCAN single point with Bader charges (10 atoms, 567 k-points): 18 s on 16 vCPUs (AMD EPYC)."]}}